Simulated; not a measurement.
{"formula": "Y3IrGa3Sn2", "space_group": "P-62m", "property": "Mössbauer parameters", "of": {"nucleus": "193Ir"}, "method": {"name": "r²SCAN", "program": "dft", "known_error": "These runs use's own PAW data, which differ from the ground state's."}, "notes": ["Spin–orbit coupling is left out, which can move the gradients at and beside Ir and Sn. In our tests it moved some heavy elements' by next to nothing, and Bi's in Bi₂Se₃ by over half."], "values": {"sites": {"Ir": {"isomer_shift_mm_per_s": 0.46, "quadrupole_splitting_mm_per_s": 0.74, "Vzz_1e21_V_per_m2": 4.8, "asymmetry": 0, "Vzz_axis": "along c"}}}, "structure": {"cell": {"a": 7.254, "c": 4.303}, "sites": [["Y", "3f", 0.3911, 0, 0], ["Ir", "1a", 0, 0, 0], ["Ga", "3g", 0.7796, 0, 0.5], ["Sn", "2d", "1/3", "2/3", 0.5]], "relaxed_in": "r²SCAN", "starting_structure": "a calculated one from the Alexandria database"}, "ground_state": {"method": "r²SCAN", "program": "dft", "energy_above_hull_meV_per_atom": 27, "magnetic_order": "none"}, "notes_on_the_results": {"notes": ["The parameters are for atoms at rest. Velocities are for the γ ray of 73 keV. The splitting has the sign of eQVzz, for the ground level's tabulated quadrupole moment Q of +751 mb (Stone, IAEA, INDC(NDS)-0833, 2021).", "By Löwdin's projections in the DFT code, Ir's d orbitals hold 8.02 electrons, and dxy + dx²−y² − (dxz + dyz)/2 − dz² is +0.20, with z along the axis of Vzz. These counts move charge from anions to cations, so they compare only between sites with like neighbours, and to about 0.03 electron. A positive imbalance makes Vzz more positive, but uneven p orbitals, which aren't counted, often outweigh it.", "The isomer shift is against Ir metal, from the density at the nucleus by a straight line that is fitted to the measured shifts of 7 sites. So few sites make the known error itself unsure, and five of them are complex ions, which we calculated in salts of our own choice."]}, "run_times": {"this_property": ["r²SCAN single point with electric field gradients (9 atoms, 2,736 k-points): 72 s on 4 vCPUs (Intel Xeon).", "r²SCAN single point with electric field gradients on a coarser k-mesh as a check (9 atoms, 1,215 k-points): 30 s on 4 vCPUs (Intel Xeon).", "r²SCAN single point (9 atoms, 588 k-points): 42 s on 4 vCPUs (AMD EPYC).", "Together these used 9.6 vCPU-minutes."]}}